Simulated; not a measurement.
{"fragment": "Mo", "formula": "Mo", "face": "Mo₃Si(110)", "about": "Part of a network of reactions for the thermal atomic layer deposition of Mo3Si on itself. The slab was cut from the crystal at rev-vdW-DF2's lattice (a = 4.891 Å), and is 6.7 Å thick, with its lowest 44% of atoms held and Si outermost. In rev-vdW-DF2 it had the lowest surface energy of 15 endings of 5 low-index faces that aren't polar, each in its smallest cell, at chemical potentials midway between those of the film's equilibria with its two neighbouring solids. In rev-vdW-DF2's tests of this slab with Cl, CO and an adatom, a finer k-mesh than the energies' moved an energy of adsorption by up to 0.008 eV (0.5%), a wider cell (where the site was the same) by 0.005 eV (0.3%), and more held layers by 0.05 eV (3.1%), where the percentages are of those energies' mean size.", "method": "Plane-wave PAW DFT. rev-vdW-DF2 made the structures and vibrations, from starts that learned potentials proposed, and r²SCAN+rVV10, optB88-vdW and RPBE are single points on those structures. optB88-vdW is close kin to rev-vdW-DF2, so their agreement shows little, and RPBE has no dispersion, so it binds large fragments too weakly. A star marks what is adsorbed. Each fragment is alone in its cell on a clean face, where a film that grows is crowded and rough. Energies are electronic, with no zero-point energy unless they say so. The slab is Mo48Si24, with its lowest 32 atoms held, in a cell of 1.35 nm² by 20 Å, with a dipole correction. Its k-mesh is 2×2 shifted for structures and 3×3 shifted for energies, which are extrapolated from a Gaussian smearing of 0.2 eV. Each energy had a search for lower electronic states. rev-vdW-DF2's also tested for a magnet, and the other methods have spin only where it found one. Free molecules and solids were relaxed in rev-vdW-DF2 too, in cells and meshes of their own, and each method has one cutoff for them and the slab. Atoms count as bonded within 1.22 times the sum of their covalent radii plus 0.1 Å, and hollows of different stacking aren't told apart. Wavenumbers are with the slab held still, so by the reduced mass the stretch of a bond to one of its atoms is too low, by up to about half where that atom is much the lighter.", "search": "The learned potential PET-MAD relaxed 32 starts, which were made by docking it at random sites. Another learned potential relaxed 48 more starts. DFT relaxed 2 of the proposed structures.", "known_errors": ["Against 9 binding energies of H, O and small molecules on Ru, Rh and Ir, derived from measurements, the mean absolute error was 0.33 eV (29% of the mean size) in rev-vdW-DF2, 0.49 (43%) in r²SCAN+rVV10, 0.33 (29%) in optB88-vdW and 0.29 (25%) in RPBE. In rev-vdW-DF2, all of them were too strong. RPBE's error is mostly that of NH₃ and two alkanes, which it binds too weakly or not at all. In rev-vdW-DF2, 7 differences between them of over 0.2 eV (0.61 on average) were 25% off, and 100% had the right sign. So rev-vdW-DF2 missed our pass mark (0.2 eV and 25%, with differences under 50% off and 85% right in sign). Trends between faces are barely tested. No measured case had a halogen, a precursor or a large ligand, or was on Mo or a compound.", "A random 75 early fragments were searched again, about three times as hard and from another seed. In rev-vdW-DF2 that found a state over 0.1 eV lower (3% of a mean formation energy) in 6 of them, by at most 0.8 eV. The larger ones among them had had about 50 to 65 starts on PET-MAD, where later ones have 112."], "formation_energy_eV": {"reaction": "Mo(solid) → Mo*", "rev-vdW-DF2": 1.19, "r²SCAN+rVV10": 1.27, "optB88-vdW": 1.19, "RPBE": 1.09, "range": "0.18 eV, 15% of their mean size (0.08 eV without RPBE)", "signs": "agree"}, "in_rev-vdW-DF2": {"bonded": "Mo to 3 Mo and 3 Si", "bonds_to_the_slab_Å": {"Mo1–Mo(s)": [2.37, 2.75, 2.75], "Mo1–Si(s)": [2.54, 2.71, 2.71]}, "bader_charge_e": 0.18, "work_function_eV": {"clean": 4.7, "with_it": 4.5}, "d_band_centre_of_the_bonded_atoms_when_clean_eV": -0.36, "largest_move_of_a_slab_atom_Å": 0.16, "wavenumbers_cm-1": "86 155 201", "poses_and_their_eV_above_it_on_the_structures_mesh": [["Mo to 3 Mo and 3 Si", 0.0], ["Mo to 5 Mo and 2 Si", 0.6]], "structure_Å": "Mo1 0.00 0.00 0.80; Mo(s) 0.63 -1.25 -1.57; Mo(s) -1.39 0.17 -1.57; Mo(s) 1.08 1.53 -0.65; Si(s) -1.31 2.28 0.13; Si(s) 2.59 -0.47 0.13; Si(s) -1.40 -1.99 0.07"}, "run_times": ["a search for a fragment's poses with the learned potential PET-MAD (73 atoms): 60 s on 16 vCPUs (AMD EPYC).", "relaxations with a learned potential, and not DFT (73 atoms): 7 s on one shared H100.", "rev-vdW-DF2 relaxation of a slab, 3 runs (72 to 73 atoms): 31 to 122 s each on 16 vCPUs (AMD EPYC).", "rev-vdW-DF2 single point on a slab, with a search for lower electronic states, 3 runs (72 to 73 atoms): 20 to 358 s each on 16 vCPUs (AMD EPYC).", "r²SCAN+rVV10 single point on a slab, with a search for lower electronic states, 2 runs (72 to 73 atoms): 105 to 138 s each on 16 vCPUs (AMD EPYC).", "optB88-vdW single point on a slab, with a search for lower electronic states, 2 runs (72 to 73 atoms): 36 to 49 s each on 16 vCPUs (AMD EPYC).", "RPBE single point on a slab, with a search for lower electronic states, 2 runs (72 to 73 atoms): 42 to 45 s each on 16 vCPUs (AMD EPYC).", "rev-vdW-DF2 force constants of an adsorbate by finite differences in the DFT code (73 atoms): 97 s on 16 vCPUs (AMD EPYC)."]}